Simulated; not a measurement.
{"formula": "C9H27Ge4", "space_group": "R-3", "property": "Bader charges", "method": {"name": "r²SCAN+rVV10, with Bader's analysis of the density", "program": "our DFT code", "known_error": "In our tests on over 100 crystals, our DFT code's and VASP's mean charges of an element differed by 0.01 e in the median, and by about 0.3 e at most, in perchlorates, where our DFT code's match a calculation with all the electrons."}, "notes": ["Sites are numbered by element in the order of the structure's list, and are given only where an element's atoms differ by 0.05 e or more.", "A Bader charge is not an oxidation state: in a salt it's usually smaller, and in an alloy it also counts how the atoms share the space.", "Our own script averages the atoms' charges, and gives any maximum of the density on a bond between two like atoms of a non-metal or metalloid to those atoms.", "The remaining notes are on the crystal's structure and ground state.", "In a crystal of molecules, the gap in r²SCAN+rVV10 was typically 35 to 45% narrower than by G₀W₀ in our tests."], "values": {"mean_charges_e": {"Ge": 0.86, "C": -0.43, "H": 0.02}, "charges_of_unlike_sites_e": {"Ge1": -0.11, "Ge2": 1.18}, "mean_basin_volumes_Å3": {"Ge": 17.3, "C": 13.1, "H": 7.4}}, "structure": {"cell": {"a": 15.719, "c": 11.017}, "sites": [["Ge", "6c", 0, 0, 0.1108], ["Ge", "18f", 0.0722, 0.1643, 0.1971], ["C", "18f", 0.0214, 0.7883, 0.7812], ["C", "18f", 0.0402, 0.8768, 0.3594], ["C", "18f", 0.0723, 0.5864, 0.7646], ["H", "18f", 0.0065, 0.7307, 0.8471], ["H", "18f", 0.0038, 0.7678, 0.0754], ["H", "18f", 0.0128, 0.7577, 0.6899], ["H", "18f", 0.0029, 0.5569, 0.8139], ["H", "18f", 0.0391, 0.1722, 0.641], ["H", "18f", 0.0581, 0.9378, 0.4211], ["H", "18f", 0.0589, 0.5452, 0.6804], ["H", "18f", 0.0747, 0.8359, 0.3937], ["H", "18f", 0.0974, 0.8466, 0.7922]], "relaxed_in": "r²SCAN+rVV10", "starting_structure": "a measured one from the Crystallography Open Database"}, "ground_state": {"method": "r²SCAN+rVV10", "program": "our DFT code", "energy_above_hull_meV_per_atom": 75, "magnetic_order": "none"}, "run_times": {"this_property": ["Our DFT code, r²SCAN+rVV10 single point with Bader charges (80 atoms, 4×4×4 k-mesh): 80 s on 16 vCPUs (Intel Xeon)."]}}